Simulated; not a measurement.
{"formula": "NpSnF6", "space_group": "Fm-3m", "property": "magnetic ground state among collinear orders", "method": {"name": "r²SCAN+U (U = 1 eV on Np)", "program": "dft", "known_error": "Our tests don't give its error for the magnetic order of a compound of Np or Pu, and it can choose the wrong order, or give one to a crystal that really has none."}, "notes": ["The moments are spins alone, and a site's is that within a sphere whose radius is about 0.4 of its atom's shortest bond.", "The values with spin–orbit coupling rest on a further run, with no atom moved and the spins started along c. All the others leave it out. A small change in an actinide's spin doesn't show that the coupling matters little.", "The moments on neptunium are the spins alone, without the orbital moment, which opposes the spin and is usually as large or larger. The real moments on neptunium, and their order, may be quite different, or they may vanish.", "With spin–orbit coupling a gap in r²SCAN+U is usually too narrow, so it needn't be nearer the real one than the gap without."], "caution": "Some of these results are doubtful; see the notes after them.", "structure": {"cell": {"a": 9.118}, "sites": [["Np", "4a", 0, 0, 0], ["Sn", "4b", 0.5, 0.5, 0.5], ["F", "24e", 0.239, 0, 0]], "relaxed_in": "r²SCAN+U (U = 1 eV on Np)", "starting_structure": "a calculated one from the Alexandria database"}, "values": {"magnetic_order": "antiferromagnetic", "kind_of_order_is_decided_in_this_method": true, "net_moment_μB_per_formula_unit": 0.0, "site_moments_μB": {"Np": [2.6, -2.6]}, "with_spin_orbit": {"sizes_of_spin_moments_μB": {"Np": 2.48}}, "without_it_on_the_same_k_points": {"sizes_of_spin_moments_μB": {"Np": 2.6}}, "list_of_orders": [{"order": "the ground state's order (spins opposed in half of the Np–Np pairs at 6.45 Å)", "energy_meV_per_magnetic_atom": -1.0}, {"order": "spins opposed in 2/3 of the Np–Np pairs at 6.45 Å", "energy_meV_per_magnetic_atom": -0.5}, {"order": "parallel spins", "energy_meV_per_magnetic_atom": 0}, {"order": "no moments", "energy_meV_per_magnetic_atom": 2904}]}, "ground_state": {"method": "r²SCAN+U", "program": "dft", "energy_above_hull_meV_per_atom": 133}, "notes_on_the_results": {"notes": ["By their coarse meshes of k-points, the list's energies can be several meV off.", "Spins are opposed in half of the Np–Np pairs at 6.45 Å and in all at 9.12 Å. The spins form alternating (111) layers, 5.3 Å apart. With its spins parallel, the net moment is 3.00 μB per formula unit, which counts the spin outside the spheres too.", "This is the lowest state found from four collinear starts. The list's distances and energies, per Np, are from rougher runs with fewer k-points, on the structure relaxed from parallel spins. With the full k-points, and relaxed only where that promised a gain, this state lies 1.0 meV per Np below parallel spins. Relaxing this order promised next to no gain, so its structure is the one to which the parallel start relaxed. In the list, the state at +2904 is a metal.", "The electrons with a U may settle in several states, and this is the lowest that a search found in this cell. A run that starts from free atoms' orbitals, with high parallel spins, ends instead in a metal. That lies 165 meV per atom above the lowest state that a search of the orbitals finds, with both on a starting guess that a learned potential had relaxed and DFT hadn't."]}}